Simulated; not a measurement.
{"formula": "MgIr6Al5", "space_group": "Immm", "property": "relaxed structure and formation energy", "method": {"name": "r²SCAN", "program": "our DFT code", "known_error": "On alloys and other crystals with few anions or none in our tests, it missed measured formation enthalpies by 0.05 eV per atom and volumes by 1.5% on average. Its competing phases and elements may have used any of our builds. Put on one zero, their energies agreed within 0.13 meV per atom in nine of ten, but about one magnetic run in fifty ended in another state."}, "notes": ["A learned potential took the relaxation's first steps, and DFT finished it. No distortion of lower symmetry was looked for, except any that an order of spins or orbitals brings, so the crystal may be unstable against one.", "The values with spin–orbit coupling rest on a further run, with no atom moved. All the others leave it out. In our tests on six compounds, our DFT code and VASP differed by 0.01 eV per atom on average in the coupling's effect on the formation energy.", "The hull is built from a list of measured and predicted phases of these elements, in the same method. Most of those were relaxed by a learned potential and then loosely by DFT, which in a few left the potential's cell as it was.", "In our tests the cohesive energies of 22 transition metals missed by 0.4 eV per atom on average, and a compound carries its elements' errors in proportion.", "The states at the Fermi level are averaged over about 0.1 eV.", "A label such as Ir1 counts that element's sites, in the structure's order.", "The formation energy is relative to hcp Mg, fcc Ir and fcc Al.", "Our list of phases has no other structure of this formula, so none was compared."], "structure": {"cell": {"a": 4.247, "b": 6.004, "c": 12.734}, "sites": [["Mg", "2a", 0, 0, 0], ["Ir", "4h", 0, 0.2431, 0.5], ["Ir", "8l", 0, 0.2535, 0.1693], ["Al", "2d", 0.5, 0, 0.5], ["Al", "4i", 0, 0, 0.3329], ["Al", "4j", 0.5, 0, 0.1641]], "relaxed_in": "r²SCAN", "before_relaxation": {"source": "a calculated one from the Alexandria database", "space_group": "Immm", "cell": {"a": 4.286, "b": 6.041, "c": 12.858}, "sites": [["Mg", "2a", 0, 0, 0], ["Ir", "4h", 0, 0.2427, 0.5], ["Ir", "8l", 0, 0.2536, 0.1695], ["Al", "2d", 0.5, 0, 0.5], ["Al", "4i", 0, 0, 0.3329], ["Al", "4j", 0.5, 0, 0.1638]]}}, "values": {"formation_energy_eV_per_atom": -0.994, "energy_above_hull_meV_per_atom": 0, "cohesive_energy_eV_per_atom": 6.19, "band_gap_eV": 0.0, "states_at_fermi_level_per_eV_per_atom": 0.1, "unenhanced_sommerfeld_coefficient_mJ_per_K2_per_mol_of_atoms": 0.25, "density_g_per_cm3": 13.43, "volume_Å3_per_atom": 13.53, "magnetic_order": "none", "formation_energy_with_spin_orbit_eV_per_atom": -0.965, "band_gap_with_spin_orbit_eV": 0.0, "states_at_fermi_level_with_spin_orbit_per_eV_per_atom": 0.1, "dimensions_of_bonding": 3, "is_polar": false, "nearest_neighbours_Å": {"Ir–Al": 2.58, "Mg–Ir": 2.62}, "neighbours": {"Mg": "8 Ir (4 at 2.62 and 4 at 2.64 Å) and 6 Al (4 at 2.98 and 2 at 3.00 Å)", "Ir1": "6 Al (4 at 2.58 and 2 at 2.60 Å), 2 Mg at 2.62 Å and 6 Ir (1 at 2.92, 4 at 3.03 and 1 at 3.09 Å)", "Ir2": "7 Al (1 at 2.58, 3 at 2.59 and 3 at 2.61 Å), 1 Mg at 2.64 Å and 6 Ir (3 at 2.96, 2 at 3.03 and 1 at 3.04 Å)", "Al1": "8 Ir (4 at 2.58 and 4 at 2.61 Å), 2 Mg at 3.00 Å and 4 Al at 3.01 Å", "Al2": "8 Ir (4 at 2.58 and 4 at 2.59 Å) and 6 Al (2 at 3.00, 2 at 3.01 and 2 at 3.02 Å)", "Al3": "8 Ir (2 at 2.59, 2 at 2.60 and 4 at 2.61 Å), 2 Mg at 2.98 Å and 4 Al (2 at 3.00 and 2 at 3.02 Å)"}, "lowest_mixture_of_other_formulas": [{"formula": "MgIr4Al3", "space_group": "P4/mmm", "share_of_atoms": 0.667, "formation_energy_eV_per_atom": -0.949, "structure_is_from": "Alexandria"}, {"formula": "IrAl", "space_group": "Pm-3m", "share_of_atoms": 0.333, "formation_energy_eV_per_atom": -1.037, "structure_is_from": "the Materials Project"}], "energy_above_that_mixture_meV_per_atom": -16}, "notes_on_the_results": {"notes": ["The relaxed crystal is itself among the listed phases, one from Alexandria.", "No lower state came from starting with parallel spins."]}, "run_times": {"relaxation_and_ground_state": ["The learned potential PET-MAD, first guess at the structure, which DFT may not use (12 atoms): 15 s on 4 vCPUs (AMD EPYC).", "Our DFT code, r²SCAN single point, 5 runs (12 atoms): from 5 s (192 k-points, light settings) to 37 s (72 k-points, spin-polarised) on 4 vCPUs, summing to 78 s.", "Our DFT code, r²SCAN relaxation (12 atoms, 240 k-points, 5 steps): 13 s on 4 vCPUs (Intel Xeon 6975P-C).", "Our DFT code, r²SCAN single point with band energies (12 atoms, 243 k-points, bands at 210 k-points): 11 s on 16 vCPUs (AMD EPYC).", "Our DFT code, r²SCAN single point with density of states (12 atoms, 135 k-points, 1,080-point k-mesh for the density of states): 18 s on 4 vCPUs (AMD EPYC).", "Our DFT code, r²SCAN+SOC single point with density of states (12 atoms, 135 k-points, 1,080-point k-mesh for the density of states): 18 s on 16 vCPUs (AMD EPYC).", "Together these used 16 vCPU-minutes."]}}